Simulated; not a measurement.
{"formula": "PbTiO3", "space_group": "P2_1/c", "property": "refractive index and optical absorption", "method": {"name": "r²SCAN by independent particles, moved to HSE06's gap, without excitons, local fields, phonons or spin–orbit coupling", "program": "dft", "known_error": "In our tests on 54 crystals with direct gaps over 1.2 eV, it missed the refractive index measured below the gap by 3% on average, while Abbe numbers were about a quarter too high, and absorption near the edge was often only half the measured."}, "notes": ["If p, d or f levels of Pb form a band edge, spin–orbit coupling mixes them, which can shrink the spread between polarisations.", "The onsets share the error of HSE06's gap. In our tests on 25 oxides of early transition metals to which it gave 2 to 4 eV, HSE06 missed the measured gap, mostly an edge of absorption, by 0.4 eV on average, and was usually too wide.", "Coordinates of k are in the reciprocal axes of the conventional cell.", "The remaining notes are on the crystal's structure and ground state.", "The gap in r²SCAN is typically 20 to 30% too narrow, by our tests.", "With spin–orbit coupling a gap in r²SCAN is usually too narrow, so it needn't be nearer the real one than the gap without."], "caution": "Some of these results are doubtful; see the notes after them.", "values": {"refractive_index_at_long_wavelengths": 2.28, "electronic_permittivity": 5.21, "refractive_index_at_589_nm": 2.4, "refractive_index_at_589_nm_by_polarisation": {"along b": 2.35, "at 55° from a": 2.41, "at 32° from c": 2.43}, "birefringence_at_long_wavelengths": 0.063, "birefringence_at_589_nm": 0.081, "abbe_number": 14, "onset_of_direct_absorption_at_1_per_μm_eV": 3.25, "onset_above_band_gap_eV": 0.11, "onset_of_direct_absorption_at_10_per_μm_eV": 3.8, "direct_absorption_at_589_nm_per_μm": 0, "efficiency_of_an_ideal_solar_cell_0.5_μm_thick_by_direct_absorption_percent": 2.4}, "measured": ["Measured on PbTiO3 (P4mm): electronic permittivity 7 (300 K).", "Measured on PbTiO3 (P4mm): electronic permittivity 6.25.", "Measured on PbTiO3 (tetragonal, P4mm): refractive index 2.75 (at 589 nm).", "Measured on PbTiO3 (P4mm): refractive index 2.52 (in the basal plane, n_infinity, electronic long-wavelength limit).", "Measured on PbTiO3 (P4mm): refractive index 2.668 (ceramic, at 633 nm).", "Measured on PbTiO3 (tetragonal, P4mm): refractive index 2.5715 (in the basal plane, 293 K).", "Measured on PbTiO3 (P4mm): refractive index 2.6676 (at 632.8 nm, in the basal plane, 298 K)."], "structure": {"cell": {"a": 7.56, "b": 6.72, "c": 6.777, "beta": 113.45}, "sites": [["Pb", "4e", 0.0996, 0.2441, 0.0085], ["Ti", "4e", 0.3326, 0.631, 0.9206], ["O", "4e", 0.0609, 0.5485, 0.8186], ["O", "4e", 0.2968, 0.7395, 0.6565], ["O", "4e", 0.388, 0.1417, 0.4399]], "relaxed_in": "r²SCAN", "starting_structure": "a calculated one from the Alexandria database"}, "ground_state": {"method": "r²SCAN", "program": "dft", "energy_above_hull_meV_per_atom": 123, "magnetic_order": "none"}, "notes_on_the_results": {"notes": ["Every transition is moved up by 0.62 eV, which makes the least direct gap 3.23 eV, as in HSE06. The band gap in HSE06 is 3.14 eV, and without phonons nothing is absorbed between the two.", "The transition across r²SCAN's least direct gap, at the zone-boundary point k = (0.5, 0, 0), is allowed: its Kane energy 2|p|²/m is 1.51 eV, as a mean over polarisations.", "Some polarisation reaches 1 per μm at 3.23 eV, and at 3.56 eV all of them do, a spread of 0.33 eV. The first polarisation lies at 8° from c and the last along b, 90° apart.", "Up to 10 eV, the mean ε₂, smoothed by 0.1 eV, has peaks of 7.3 at 5.0 eV, 6.9 at 5.9 eV and 6.3 at 7.9 eV.", "Sunlight (AM1.5G) offers 1.2 mA/cm² above the band gap of 3.14 eV, of which a film 500 nm thick on a mirror, with no reflection at its front, absorbs 0.9 by direct transitions. With only the radiative loss of a perfect absorber with that gap, a film's efficiency would be 2.4%.", "Spin–orbit coupling, which is left out, narrows the least direct gap by 0.26 eV, and may move the onsets by as much.", "The remaining notes are on the crystal's structure and ground state.", "The crystal lies 123 meV per atom above another structure of this formula, a measured one (COD 2107521) in space group P4mm."]}, "run_times": {"this_property": ["HSE06 single point with band energies (20 atoms, 36 k-points, bands at 7 k-points): 23 s on 16 vCPUs (Intel Xeon).", "r²SCAN single point with independent-particle optics (20 atoms, 60 k-points, 30-point k-mesh for the optics, 174 bands, k·p interpolation between the k-points): 2.1 min on 4 vCPUs (Intel Xeon).", "r²SCAN single point with independent-particle optics (20 atoms, 60 k-points, 1 k-point for the optics, 54 empty bands): 54 s on 4 vCPUs (Intel Xeon).", "Together these used 18 vCPU-minutes."]}}